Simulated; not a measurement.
{"formula": "Ca2Pd3AuSn4", "space_group": "P-4m2", "property": "Mössbauer parameters", "of": {"nucleus": "197Au"}, "method": {"name": "r²SCAN", "program": "dft", "known_error": "Those of linear gold(I) were 11 to 38% too small, and those of square-planar gold(III) up to 1.9 mm/s off, most of all where the measured one is near zero."}, "notes": ["Spin–orbit coupling is left out, which can move the gradients at and beside Au and Sn. In our tests it moved some heavy elements' by next to nothing, and Bi's in Bi₂Se₃ by over half.", "The line was fitted to shifts from −1.47 to +2.45 mm/s, so one outside that range may be further off."], "values": {"sites": {"Au": {"isomer_shift_mm_per_s": null, "quadrupole_splitting_mm_per_s": 0.35, "Vzz_1e21_V_per_m2": 3.28, "asymmetry": 0, "Vzz_axis": "along c"}}}, "structure": {"cell": {"a": 4.559, "c": 10.927}, "sites": [["Ca", "2g", 0, 0.5, 0.2436], ["Pd", "1a", 0, 0, 0], ["Pd", "2g", 0, 0.5, 0.6299], ["Au", "1b", 0.5, 0.5, 0], ["Sn", "1c", 0.5, 0.5, 0.5], ["Sn", "1d", 0, 0, 0.5], ["Sn", "2g", 0, 0.5, 0.8676]], "relaxed_in": "r²SCAN", "starting_structure": "a calculated one from the Alexandria database"}, "ground_state": {"method": "r²SCAN", "program": "dft", "energy_above_hull_meV_per_atom": 50, "magnetic_order": "none"}, "notes_on_the_results": {"notes": ["The parameters are for atoms at rest. Velocities are for the γ ray of 77.3 keV. The splitting has the sign of eQVzz, for the ground level's tabulated quadrupole moment Q of +547 mb (Stone, IAEA, INDC(NDS)-0833, 2021).", "At Au the isomer shift comes out as +3.01 mm/s.", "By Löwdin's projections in the DFT code, Au's d orbitals hold 9.63 electrons, and dxy + dx²−y² − (dxz + dyz)/2 − dz² is 0.00, with z along the axis of Vzz. These counts move charge from anions to cations, so they compare only between sites with like neighbours, and to about 0.03 electron. A positive imbalance makes Vzz more positive, but uneven p orbitals, which aren't counted, often outweigh it.", "The isomer shift is against a source in Pt, from the density at the nucleus by a straight line that is fitted to the measured shifts of 12 sites. It misses those by nearly a fifth of their range, so the shift isn't given as a value."]}, "run_times": {"this_property": ["r²SCAN single point with electric field gradients (10 atoms, 1,690 k-points): 3.7 min on 4 vCPUs (Intel Xeon).", "r²SCAN single point with electric field gradients on a coarser k-mesh as a check (10 atoms, 784 k-points): 48 s on 4 vCPUs (Intel Xeon).", "r²SCAN single point (10 atoms, 384 k-points): 47 s on 4 vCPUs (AMD EPYC).", "Together these used 21 vCPU-minutes."]}}